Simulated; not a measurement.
{"formula": "Ca2(CO3)F2", "space_group": "Pbcn", "property": "phonon spectrum", "method": {"name": "harmonic phonons by finite displacements in r²SCAN", "program": "The DFT code for the forces and phonopy 4.13 for the interpolation, with our own scripts for the force constants and sums", "known_error": "In our tests of r²SCAN on insulators without moments, the highest optical frequency at Γ, without any longitudinal shift, was typically 1.3% from the measured one (91 crystals) and the entropy at 298 K 1.2% (62), with nine in ten within about 6 and 4%, but one soft polar mode was 30% too low."}, "notes": ["The force constants are from frozen waves at 8 distinct wavevectors, on a superlattice that is at least 12 Å across.", "The LO–TO splitting is from Born charges and ε∞ found by perturbation theory with r²SCAN.", "The optical frequencies at Γ are without the shift of the longitudinal modes.", "The sums over the modes are given whether or not the crystal survives to each temperature, and leave out anharmonicity and thermal expansion.", "An instability between the calculated wavevectors could be missed, as could a weak one to a uniform strain.", "The Debye temperature is that of a Debye spectrum with the same mean frequency, and can lie far from the usual one, which rests on the sound waves.", "The dispersion's lines are in the reciprocal axes of the conventional cell, and run from Γ up to the wave that doubles the primitive cell. A point with * is interpolated, which is least sure for the lowest branches, and can make a real mode imaginary. At ζ = 0 the longitudinal modes have their shift for that direction. Only the lowest and the highest modes are listed, and … stands for the rest.", "Wavevectors q are in the reciprocal axes of the conventional cell.", "The remaining notes are on the crystal's structure and ground state.", "The gap in r²SCAN is typically 20 to 30% too narrow, by our tests."], "caution": "Some of these results are doubtful; see the notes after them.", "values": {"has_imaginary_modes": null, "highest_frequency_cm-1": 1569, "optical_frequencies_at_gamma_cm-1": [45, 76, 83, 85, 97, 121, 125, 132, 133, 137, 141, 141, 142, 154, 161, 164, 167, 168, 170, 176, 178, 183, 188, 196, 198, 202, 202, 204, 215, 218, 219, 227, 233, 237, 238, 244, 244, 257, 263, 266, 266, 267, 268, 276, 277, 280, 281, 287, 289, 292, 293, 294, 295, 297, 301, 305, 317, 319, 321, 328, 333, 342, 347, 349, 349, 352, 357, 359, 369, 711, 714, 714, 718, 719, 721, 723, 725, 847, 847, 867, 868, 1096, 1097, 1099, 1100, 1420, 1448, 1450, 1483, 1488, 1497, 1497, 1534], "highest_longitudinal_frequency_at_gamma_cm-1": 1569, "frequencies_at_zone_boundary_cm-1": {"q = (0, 1/2, 0)": [23, 23, 63, 63, 91, 91, 101, 101, 118, 118, 118, 118, 127, 127, 150, 150, 158, 158, 164, 164, 174, 174, 178, 178, 187, 187, 192, 192, 207, 207, 219, 219, 228, 228, 230, 230, 237, 237, 242, 242, 244, 244, 253, 253, 262, 262, 283, 283, 286, 286, 287, 287, 287, 287, 299, 299, 311, 311, 318, 318, 318, 318, 338, 338, 340, 340, 348, 348, 361, 361, 411, 411, 713, 713, 716, 716, 720, 720, 724, 724, 847, 847, 867, 867, 1096, 1096, 1100, 1100, 1432, 1432, 1491, 1491, 1513, 1513, 1515, 1515], "q = (1/2, 1/2, 0)": [37, 37, 84, 84, 88, 88, 104, 104, 114, 114, 127, 127, 131, 131, 146, 146, 158, 158, 161, 161, 162, 162, 185, 185, 188, 188, 207, 207, 208, 208, 214, 214, 225, 225, 233, 233, 240, 240, 251, 251, 254, 254, 254, 254, 262, 262, 270, 270, 276, 276, 289, 289, 293, 293, 298, 298, 299, 299, 308, 308, 317, 317, 326, 326, 346, 346, 354, 354, 360, 360, 423, 423, 713, 713, 718, 718, 721, 721, 723, 723, 847, 847, 867, 867, 1096, 1096, 1100, 1100, 1432, 1432, 1460, 1460, 1494, 1494, 1556, 1556], "q = (0, 1/2, 1/2)": [64, 64, 64, 64, 99, 99, 99, 99, 116, 116, 116, 116, 145, 145, 145, 145, 154, 154, 154, 154, 179, 179, 179, 179, 200, 200, 200, 200, 207, 207, 207, 207, 220, 220, 220, 220, 240, 240, 240, 240, 256, 256, 256, 256, 274, 274, 274, 274, 283, 283, 283, 283, 300, 300, 300, 300, 309, 309, 309, 309, 320, 320, 320, 320, 353, 353, 353, 353, 377, 377, 377, 377, 714, 714, 714, 714, 723, 723, 723, 723, 861, 861, 861, 861, 1098, 1098, 1098, 1098, 1455, 1455, 1455, 1455, 1508, 1508, 1508, 1508], "q = (1/2, 1/2, 1/2)": [65, 65, 65, 65, 100, 100, 100, 100, 119, 119, 119, 119, 128, 128, 128, 128, 155, 155, 155, 155, 174, 174, 174, 174, 199, 199, 199, 199, 216, 216, 216, 216, 227, 227, 227, 227, 238, 238, 238, 238, 257, 257, 257, 257, 270, 270, 270, 270, 280, 280, 280, 280, 297, 297, 297, 297, 303, 303, 303, 303, 332, 332, 332, 332, 351, 351, 351, 351, 379, 379, 379, 379, 715, 715, 715, 715, 722, 722, 722, 722, 861, 861, 861, 861, 1098, 1098, 1098, 1098, 1447, 1447, 1447, 1447, 1518, 1518, 1518, 1518], "q = (1/2, 0, 0)": [65, 65, 67, 67, 80, 80, 96, 96, 106, 106, 137, 137, 147, 147, 155, 155, 159, 159, 168, 168, 175, 175, 176, 176, 188, 188, 190, 190, 199, 199, 200, 200, 217, 217, 230, 230, 242, 242, 246, 246, 257, 257, 267, 267, 269, 269, 272, 272, 281, 281, 287, 287, 294, 294, 298, 298, 300, 300, 308, 308, 326, 326, 328, 328, 342, 342, 349, 349, 368, 368, 414, 414, 713, 713, 716, 716, 721, 721, 723, 723, 847, 847, 867, 867, 1096, 1096, 1100, 1100, 1432, 1432, 1465, 1465, 1494, 1494, 1555, 1555], "q = (0, 0, 1/2)": [73, 73, 78, 78, 91, 91, 97, 97, 111, 111, 126, 126, 131, 131, 135, 135, 157, 157, 165, 165, 169, 169, 180, 180, 189, 189, 200, 200, 205, 205, 217, 217, 219, 219, 224, 224, 234, 234, 238, 238, 240, 240, 271, 271, 273, 273, 283, 283, 291, 291, 292, 292, 299, 299, 308, 308, 311, 311, 313, 313, 316, 316, 326, 326, 340, 340, 358, 358, 366, 366, 376, 376, 712, 712, 716, 716, 721, 721, 724, 724, 860, 860, 864, 864, 1098, 1098, 1098, 1098, 1434, 1434, 1461, 1461, 1495, 1495, 1523, 1523], "q = (1/2, 0, 1/2)": [75, 75, 75, 75, 95, 95, 95, 95, 112, 112, 112, 112, 144, 144, 144, 144, 160, 160, 160, 160, 165, 165, 165, 165, 188, 188, 188, 188, 209, 209, 209, 209, 225, 225, 225, 225, 245, 245, 245, 245, 263, 263, 263, 263, 269, 269, 269, 269, 285, 285, 285, 285, 297, 297, 297, 297, 312, 312, 312, 312, 330, 330, 330, 330, 341, 341, 341, 341, 382, 382, 382, 382, 714, 714, 714, 714, 723, 723, 723, 723, 861, 861, 861, 861, 1098, 1098, 1098, 1098, 1446, 1446, 1446, 1446, 1517, 1517, 1517, 1517]}, "dispersion_cm-1": {"(ζ, 0, 0)": {"ζ = 0": [0, 0, 0, 76, 76, 83, 85, 97, 121, 125, 133, 137, 137, 141, 141, 142, 154, "…", 1483, 1488, 1497, 1534, 1569], "ζ = 1/4*": [36, 42, 59, 73, 85, 87, 89, 90, 113, 116, 120, 135, 141, 143, 150, "…", 1477, 1490, 1496, 1541, 1566], "ζ = 1/2": [65, 65, 67, 67, 80, 80, 96, 96, 106, 106, 137, 137, 147, 147, 155, 155, 159, 159, 168, 168, 175, 175, 176, 176, 188, 188, 190, 190, 199, 199, "…", 1100, 1100, 1432, 1432, 1465, 1465, 1494, 1494, 1555, 1555]}, "(0, ζ, 0)": {"ζ = 0": [0, 0, 0, 45, 76, 83, 85, 97, 121, 125, 132, 135, 137, 141, 141, 142, 154, "…", 1488, 1497, 1497, 1532, 1534], "ζ = 1/4*": [34, 38, 42, 52, 77, 83, 91, 104, 110, 114, 126, 132, 134, 136, 145, "…", 1494, 1495, 1503, 1527, 1528], "ζ = 1/2": [23, 23, 63, 63, 91, 91, 101, 101, 118, 118, 118, 118, 127, 127, 150, 150, 158, 158, 164, 164, 174, 174, 178, 178, 187, 187, 192, 192, 207, 207, "…", 1100, 1100, 1432, 1432, 1491, 1491, 1513, 1513, 1515, 1515]}, "(0, 0, ζ)": {"ζ = 0": [0, 0, 0, 45, 76, 83, 85, 97, 121, 125, 132, 133, 137, 141, 141, 142, 154, "…", 1483, 1488, 1497, 1497, 1550], "ζ = 1/4*": [47, 47, 60, 60, 82, 84, 87, 95, 120, 126, 131, 132, 132, 132, 141, "…", 1475, 1491, 1497, 1505, 1542], "ζ = 1/2": [73, 73, 78, 78, 91, 91, 97, 97, 111, 111, 126, 126, 131, 131, 135, 135, 157, 157, 165, 165, 169, 169, 180, 180, 189, 189, 200, 200, 205, 205, "…", 1098, 1098, 1434, 1434, 1461, 1461, 1495, 1495, 1523, 1523]}}, "density_of_states": {"bin_width_cm-1": 100, "percent_of_modes": [7, 21, 29, 16, 1, 0, 0, 8, 4, 0, 4, 0, 0, 0, 5, 3]}, "mean_frequency_cm-1": 436, "mean_frequency_by_element_cm-1": {"Ca": 213, "C": 1018, "O": 504, "F": 264}, "debye_temperature_of_the_mean_frequency_K": 835, "widest_gap_cm-1": 320, "branch_groups": [{"branches": 72, "range_cm-1": [0, 443], "kinetic_energy_percent": {"Ca": 33, "F": 33, "O": 30}}, {"branches": 8, "range_cm-1": [711, 725], "kinetic_energy_percent": {"O": 92}}, {"branches": 4, "range_cm-1": [847, 868], "kinetic_energy_percent": {"C": 78, "O": 22}}, {"branches": 4, "range_cm-1": [1096, 1100], "kinetic_energy_percent": {"O": 99}}, {"branches": 8, "range_cm-1": [1420, 1569], "kinetic_energy_percent": {"C": 72, "O": 28}}], "zero_point_energy_meV_per_atom": 81.0, "vibrational_free_energy_meV_per_atom": {"50 K": 81, "100 K": 79, "200 K": 69, "298 K": 52, "600 K": -36, "1000 K": -204}, "vibrational_entropy_J_per_K_mol_atoms": {"50 K": 1.3, "100 K": 5.2, "200 K": 13.6, "298 K": 20.3, "600 K": 34.4, "1000 K": 46.1}, "isochoric_heat_capacity_J_per_K_mol_atoms": {"50 K": 3.0, "100 K": 8.8, "200 K": 15.2, "298 K": 18.1, "600 K": 22.0, "1000 K": 23.6}, "isochoric_specific_heat_at_298_K_J_per_g_K": 0.813, "mean_on_site_force_constant_N_per_m": {"Ca": 126, "C": 913, "O": 398, "F": 86}, "rms_displacement_along_one_axis_at_298_K_Å": null, "rms_displacement_along_one_axis_at_0_K_Å": null, "rms_displacement_by_axis_at_298_K_Å": null}, "structure": {"cell": {"a": 7.618, "b": 7.537, "c": 6.494}, "sites": [["Ca", "8d", 0.1759, 0.1613, 0.0344], ["C", "4c", 0, 0.5281, 0.25], ["O", "4c", 0, 0.6998, 0.25], ["O", "8d", 0.1329, 0.4446, 0.1785], ["F", "8d", 0.1199, 0.1211, 0.3979]], "relaxed_in": "r²SCAN", "starting_structure": "a measured one from the Crystallography Open Database"}, "ground_state": {"method": "r²SCAN", "program": "dft", "energy_above_hull_meV_per_atom": 10, "magnetic_order": "none"}, "notes_on_the_results": {"notes": ["The zone's boundary is listed only where a wave doubles the cell. The softest mode there has 54% of its kinetic energy on O, 22% on F and 19% on Ca. O moves furthest.", "A mode at Γ or on the zone's boundary is too soft, beside the calculation's noise, to be sure of its frequency or that it's real, so the displacements are unsettled and may be far off, and the sums at 50 to 200 K are less sure than the rest."]}, "run_times": {"this_property": ["r²SCAN single point (32 atoms, 32 k-points): 21 s on 4 vCPUs (AMD EPYC).", "r²SCAN single point, 115 runs: from 8 s (32 atoms, 32 k-points) to 43 s (64 atoms, 16 k-points) on 16 vCPUs (AMD EPYC), summing to 40 min.", "r²SCAN DFPT permittivity and Born charges with their ground state (32 atoms, 36 k-points, further k-points of its own for the field's response): 16 s on 16 vCPUs (AMD EPYC).", "phonopy, phonon spectrum and thermal properties from given force constants (32 atoms): 7 s on 4 vCPUs (AMD EPYC).", "phonopy, phonon density of states from given force constants (32 atoms): 4 s on 4 vCPUs (AMD EPYC).", "phonopy, phonon dispersion from given force constants (32 atoms): 2 s on 4 vCPUs (AMD EPYC).", "Together these used 11 vCPU-hours."]}}